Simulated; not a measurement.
{"formula": "Gd2Pt", "space_group": "Pnma", "property": "optical response and colour of a metal", "method": {"name": "r²SCAN", "program": "dft", "known_error": "In our tests on 21 metals, its reflectance near 633 nm missed the measured one by 4 percentage points in the median, but by 19 to 28 in copper, TiN and AuAl₂, and in an earlier test by 38 in VN."}, "notes": ["The spectrum is that of independent particles, without local fields or spin–orbit coupling. The free electrons' damping isn't calculated, but taken as 0.1 eV. The transitions between bands are smeared by 0.1 eV, and their lifetimes, which would smooth peaks and dips, are left out.", "A reflectance is a flat surface's at normal incidence, and the colour is that of its mirror reflection in daylight. They and ε are means over polarisations. The film is free-standing and has that mean ε, and the sunlight is AM1.5G. The sphere is far smaller than the wavelength, and a value for a range is a mean over photon energy.", "These are the figures of the magnetic order that is given, and can change much with that order. The plasma energy and colour can be far off if the moments are false. r²SCAN misplaces the f levels of Gd, so the transitions from or to them are unreliable.", "The lowest plasmon is taken as the first energy at which ε₁ rises through zero with an ε₂ under 2, or under 5 if that zero is sharp. The strongest peak of energy loss can lie far higher. Over 8 eV ε₁ often grazes zero, so the plasmon can be many eV wide, and another zero could have counted. Its energy hasn't been tested against measurement.", "The remaining notes are on the crystal's structure and ground state.", "r²SCAN can choose the wrong magnetic order in a metal."], "caution": "The crystal's structure or ground state is in some doubt; see the notes after the results.", "structure": {"cell": {"a": 7.17, "b": 4.851, "c": 8.87}, "sites": [["Gd", "4c", 0.0086, 0.25, 0.1671], ["Gd", "4c", 0.1453, 0.25, 0.5855], ["Pt", "4c", 0.2443, 0.25, 0.9079]], "relaxed_in": "r²SCAN", "starting_structure": "a measured one from the Crystallography Open Database"}, "values": {"unscreened_plasma_energy_of_free_electrons_eV": 2.78, "least_unscreened_plasma_energy_over_polarisations_eV": 2.29, "polarisation_of_plasmon_and_onset": "along b", "lowest_plasmon_eV": 12.64, "interband_onset_eV": null, "reflectance_percent": {"450 nm": 40, "550 nm": 46, "633 nm": 53, "650 nm": 53}, "permittivity_at_633_nm": {"ε1": -2.3, "ε2": 16}, "interband_ε2": {"0.5 eV": 45, "0.75 eV": 32, "1 eV": 25, "1.25 eV": 25, "1.5 eV": 24, "2 eV": 15, "3 eV": 8.0, "5 eV": 9.3}, "plasmonic_quality_−ε1/ε2_at_633_nm": 0.14, "colour_CIELAB": {"L*": 74, "a*": 3, "b*": 9, "C*": 9}, "sunlight_absorbed_by_an_opaque_piece_percent": 48, "daylight_through_a_10_nm_film_percent": 35, "width_of_hyperbolic_range_eV": 0.0, "absorption_of_a_small_sphere_in_water_um2_per_um3": {"400 to 700 nm": 21, "700 to 1350 nm": 5.9}, "mean_interband_ε2_from_800_to_2500_nm": 29}, "ground_state": {"method": "r²SCAN", "program": "dft", "energy_above_hull_meV_per_atom": 10, "magnetic_order": "ferromagnetic", "kind_of_order_is_decided_in_this_method": false}, "notes_on_the_results": {"notes": ["The free electrons' plasma energy is 2.78 eV (2.9 along a, 3.1 along b and 2.3 along c). The plasmon is given for light polarised along b, where the crystal conducts best. That polarisation's ε₁ first rises through zero at 0.94 eV, but with an ε₂ of 25 that is too damped to count as a plasmon. The lowest zero that is sharp, or has little loss, is the plasmon at 12.64 eV.", "Up to 8 eV, the mean ε₂ of the transitions between bands has a local peak of 11 at 3.8 eV. For light polarised along b, the ε₂ of the transitions between bands is already over 1 at 0.3 eV, the lowest energy that is looked at, so no onset is given. A clear window, in which it stays under 1 just above the plasmon, is looked for only where the plasmon lies under 5 eV.", "At 633 nm, depending on the polarisation, it reflects 53% along a, 51% along b and 54% along c, a contrast of 3 points.", "Between 0.5 and 5 eV, a small sphere of it in water absorbs with its most prominent peak at 2.92 eV, where its cross-section for each volume is 27 μm² per μm³ and ε is 0.05 + 8.9i for the polarisation that absorbs most. By 5 eV that cross-section has risen further, to 55. The sphere's plasmon needs ε₁ near −3.5 and a small ε₂.", "From 2.30 eV to 2.91 eV, ε₁ is negative for one polarisation and positive for another, and that is the widest of several such stretches. But to count as hyperbolic it has to be larger in size than ε₂ in both, and no such range is 0.05 eV wide. Within that stretch it comes nearest at 2.38 eV, where ε is −0.24 + 12i along a, 0.55 + 9.2i along b and −0.62 + 11i along c.", "The remaining notes are on the crystal's structure and ground state.", "The magnetic order is undecided, since the lowest states are too close to rank with confidence."]}, "run_times": {"this_property": ["r²SCAN single point with independent-particle optics (12 atoms, 320 k-points, 201 empty bands, spin-polarised): 75 min on 16 vCPUs (AMD EPYC)."]}}